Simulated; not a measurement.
{"formula": "Hf2Zn2In", "space_group": "P4/mbm", "property": "plasma frequency and Fermi velocity", "method": {"name": "r²SCAN", "program": "The DFT code and BoltzTraP2 26.3.1", "known_error": "In our tests on 28 metals, its plasma frequencies missed the measured ones by 13% in the median and were mostly too high, most of all in the magnets Fe and FeSn, at 1.7 and 2.6 times the measured."}, "notes": ["BoltzTraP2 interpolated the bands from 285 irreducible k-points. The sums over the Fermi surface are at 300 K, without spin–orbit coupling. The plasma frequency is Drude's, unscreened. All electrons are taken to have one mean free path λ, which isn't calculated. Correlations that make electrons heavier are left out."], "caution": "The crystal's structure or ground state is in some doubt; see the notes after the results.", "values": {"plasma_frequency_eV": 2.95, "rms_fermi_velocity_1e5_m_per_s": 4.37, "resistivity_times_mean_free_path_1e-16_ohm_m2": 25.9, "lowest_plasma_frequency_eV": 2.52, "highest_plasma_frequency_eV": 3.66, "resistivity_times_mean_free_path_along_best_axis_1e-16_ohm_m2": 17.1, "resistivity_times_mean_free_path_along_worst_axis_1e-16_ohm_m2": 34.7}, "structure": {"cell": {"a": 7.355, "c": 3.405}, "sites": [["Hf", "4g", 0.177, 0.677, 0], ["Zn", "4h", 0.3813, 0.8813, 0.5], ["In", "2b", 0, 0, 0.5]], "relaxed_in": "r²SCAN", "starting_structure": "a calculated one from the Alexandria database"}, "ground_state": {"method": "r²SCAN", "program": "dft", "energy_above_hull_meV_per_atom": 49, "magnetic_order": "none"}, "notes_on_the_results": {"notes": ["The plasma frequency is 2.52 eV in the ab plane and 3.66 along c, with a root mean square of 2.95. On their own k-mesh, these sums have 0.32 states per eV and atom at the Fermi level.", "The resistivity times λ is 34.7 × 10⁻¹⁶ Ω m² in the ab plane and 17.1 along c, with a harmonic mean of 25.9.", "The remaining notes are on the crystal's structure and ground state.", "Started from a learned potential's guess instead, DFT relaxes the crystal into another form, with space group P4/mbm and 18.51 Å³ per atom, which is 34 meV per atom lower.", "The crystal lies 49 meV per atom above another structure of this formula, one from OQMD in space group Cmmm."]}, "run_times": {"this_property": ["r²SCAN single point with band energies (10 atoms, 252 k-points, bands at 54 k-points): 27 s on 4 vCPUs (Intel Xeon).", "r²SCAN single point with band energies, 4 runs (10 atoms, 252 k-points): from 11 s (bands at 126 k-points) to 20 s (bands at 320 k-points) on 16 vCPUs (Intel Xeon), summing to 61 s.", "BoltzTraP2, band interpolation and Boltzmann transport, 3 runs (10 atoms): from 3 s (6 bands, 54 irreducible k-points) to 3 s (8 bands, 285 irreducible k-points) on 4 vCPUs (Intel Xeon), summing to 9 s.", "Together these used 19 vCPU-minutes."]}}